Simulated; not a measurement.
{"formula": "Rb2CuHgF6", "space_group": "I4/mmm", "property": "relaxed structure and formation energy", "method": {"name": "r²SCAN+U (U = 3 eV on Cu)", "program": "dft", "known_error": "On oxides, oxysalts and halides of mono- and divalent Cu in our tests, each left out of the fit of its elements' energies, it missed measured formation enthalpies by 0.02 eV per atom on average. Its competing phases and elements may have used any of our builds. Put on one zero, their energies agreed within 0.13 meV per atom in nine of ten, but about one magnetic run in fifty ended in another state."}, "notes": ["A learned potential took the relaxation's first steps, and DFT finished it. No distortion of lower symmetry was looked for, except any that an order of spins or orbitals brings, so the crystal may be unstable against one.", "The values with spin–orbit coupling rest on a further run, with no atom moved and the spins started along c. All the others leave it out.", "The hull is built from a list of measured and predicted phases of these elements, in the same method. Most of those were relaxed by a learned potential and then loosely by DFT, which in a few left the potential's cell as it was.", "The energies of the metals with a U, and of O₂, F₂ and Cl₂, each have a shift that is fitted to measured formation enthalpies.", "A label such as F1 counts that element's sites, in the structure's order.", "The formation energy is relative to bcc Rb, Cu's fitted energy, solid Hg and F₂'s fitted energy.", "Our list of phases has no other structure of this formula, so none was compared.", "Its gap is called direct or indirect in the zone of the magnetic cell, which is twice as large as the crystal's primitive cell and folds its bands.", "In our tests on five chlorides and bromides, the gap in r²SCAN with a U was up to 1.5 eV too narrow. We have tested no fluoride, whose gap may be several eV too narrow.", "r²SCAN+U can choose the wrong magnetic order, or give one to a crystal that really has none.", "With a U, an order of the d orbitals can distort a crystal far more than it really does."], "caution": "Some of these results are doubtful; see the notes after them.", "structure": {"cell": {"a": 6.084, "c": 8.811}, "sites": [["Rb", "4d", 0, 0.5, 0.25], ["Cu", "2a", 0, 0, 0], ["Hg", "2b", 0, 0, 0.5], ["F", "4e", 0, 0, 0.2588], ["F", "8h", 0.2226, 0.2226, 0]], "relaxed_in": "r²SCAN+U (U = 3 eV on Cu)", "before_relaxation": {"source": "a calculated one from the Open Quantum Materials Database", "space_group": "Fm-3m", "cell": {"a": 8.501}, "sites": [["Rb", "8c", 0.25, 0.25, 0.25], ["Cu", "4a", 0, 0, 0], ["Hg", "4b", 0.5, 0.5, 0.5], ["F", "24e", 0.2343, 0, 0]]}}, "values": {"formation_energy_eV_per_atom": -2.299, "energy_above_hull_meV_per_atom": 0, "band_gap_eV": 2.51, "gap_is_direct": true, "least_direct_gap_eV": 2.51, "density_g_per_cm3": 5.59, "volume_Å3_per_atom": 16.31, "magnetic_order": "antiferromagnetic", "kind_of_order_is_decided_in_this_method": true, "net_moment_μB_per_formula_unit": 0.0, "formation_energy_with_spin_orbit_eV_per_atom": -2.295, "band_gap_with_spin_orbit_eV": 2.47, "dimensions_of_bonding": 3, "is_polar": false, "nearest_neighbours_Å": {"Cu–F": 1.92, "Hg–F": 2.12, "Rb–F": 3.04}, "neighbours": {"Rb": "12 F (4 at 3.04 and 8 at 3.09 Å) [RbF₁₂ cuboctahedron]", "Cu": "6 F (4 at 1.92 and 2 at 2.28 Å) [CuF₆ octahedron, uneven bonds]", "Hg": "6 F (2 at 2.12 and 4 at 2.39 Å, the nearest two 180° apart)", "F1": "1 Hg at 2.12 Å, 1 Cu at 2.28 Å (Hg–F–Cu 180°) and 4 Rb at 3.04 Å", "F2": "1 Cu at 1.92 Å, 1 Hg at 2.39 Å (Cu–F–Hg 180°) and 4 Rb at 3.09 Å"}, "shortest_distances_of_other_pairs_Å": {"Rb–Cu": 3.76, "Rb–Hg": 3.76}, "lowest_mixture_of_other_formulas": [{"formula": "RbCuF3", "space_group": "I4/mcm", "share_of_atoms": 0.5, "formation_energy_eV_per_atom": -2.406, "structure_is_from": "the Materials Project"}, {"formula": "RbHgF3", "space_group": "Pnma", "share_of_atoms": 0.5, "formation_energy_eV_per_atom": -2.187, "structure_is_by_analogy": true}], "energy_above_that_mixture_meV_per_atom": -3}, "notes_on_the_results": {"notes": ["The crystal's relaxation began in space group Fm-3m with 10 atoms in the primitive cell, and didn't keep that symmetry.", "Through its 6 F, Cu shares corners with 6 Hg. Through its 6 F, Hg shares corners with 6 Cu. That count leaves out Rb.", "The RbHgF₃ in the mixture lies 11 meV per atom below a measured form, which is in space group Pm-3m (COD 1527534).", "Occupations of the d shells' natural orbitals, out of 1 for each spin, with U = 3 eV on Cu: Cu, majority 1.00 × 2, 0.99 × 3 and minority 1.00 × 3, 0.98, 0.23.", "The electrons with a U may settle in several states, and this is the lowest that a search found in this cell. The orbitals with a U have less symmetry than the starting structure, and the atoms were free to follow."]}, "run_times": {"relaxation_and_ground_state": ["The learned potential PET-MAD, first guess at the structure, which DFT may not use (10 atoms): 16 s on 4 vCPUs (AMD EPYC).", "r²SCAN+U single point (10 atoms, 4×4×4 k-mesh, spin-polarised): 24 s on 4 vCPUs (Intel Xeon).", "r²SCAN+U search for the lowest filling of the orbitals, 3 runs (spin-polarised, light settings): from 31 s (20 atoms, 8 k-points) to 69 s (10 atoms, 16 k-points) on 4 vCPUs (Intel Xeon), summing to 2.3 min.", "r²SCAN+U single point, 16 runs: from 7 s (10 atoms, 4×4×4 k-mesh, spin-polarised) to 38 s (20 atoms, 32 k-points, spin-polarised, light settings) on 4 vCPUs, summing to 4.9 min.", "r²SCAN+U single point (20 atoms, 108 k-points, spin-polarised): 18 s on 16 vCPUs (Intel Xeon).", "r²SCAN+U relaxation, 2 runs (10 atoms, spin-polarised): 26 s (5×5×5 k-mesh, 6 steps) and 36 s (75 k-points, 8 steps) on 4 vCPUs (Intel Xeon).", "r²SCAN+U relaxation (10 atoms, 5×5×5 k-mesh, spin-polarised, 6 steps): 6 s on 16 vCPUs (AMD EPYC).", "r²SCAN+U single point with band energies, 3 runs (20 atoms, spin-polarised): from 12 s (108 k-points, bands at 58 k-points) to 34 s (108 k-points, bands at 40 k-points) on 16 vCPUs, summing to 59 s.", "r²SCAN+U+SOC single point with band energies (20 atoms, 32 k-points, bands at 10 k-points): 41 s on 16 vCPUs (Intel Xeon).", "Together these used 69 vCPU-minutes."]}}